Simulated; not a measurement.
{"formula": "VNiRh2", "space_group": "P4/mmm", "property": "magnetic ordering temperature, exchange couplings and magnons", "method": {"name": "r²SCAN linear response, with a classical Monte Carlo", "program": "The DFT code and UppASD 6.0.2"}, "notes": ["The spins are turned slightly, with all the electrons free to relax, and the energy is mapped on E = −Σ J e·e over pairs of unit vectors, so a positive J favours parallel spins.", "The Curie–Weiss temperature is much rougher than an ordering temperature, and can have the wrong sign where couplings compete.", "A coupling's neighbours are the number of such pairs that an atom of its first site has, on average.", "The remaining notes are on the crystal's structure and ground state.", "r²SCAN can give a metal moments that are too large, or that the real one lacks, and can choose the wrong order."], "caution": "Some of these results are doubtful; see the notes after them.", "values": {"curie_temperature_K": 141, "mean_field_temperature_K": 149, "curie_weiss_temperature_K": 149, "model_keeps_the_order": true, "magnon_bandwidth_meV": 221, "mean_spins_by_hirshfeld_partitioning_μB": {"V": 0.49}, "chief_couplings": [{"pair": "V–V", "distance_Å": 3.55, "neighbours": 2, "J_meV": -1.14}, {"pair": "V–V", "distance_Å": 3.78, "neighbours": 4, "J_meV": 0.04}, {"pair": "V–V", "distance_Å": 5.19, "neighbours": 8, "J_meV": 2.05}, {"pair": "V–V", "distance_Å": 5.35, "neighbours": 4, "J_meV": 0.5}, {"pair": "V–V", "distance_Å": 6.42, "neighbours": 8, "J_meV": 0.2}, {"pair": "V–V", "distance_Å": 7.1, "neighbours": 2, "J_meV": 0.51}, {"pair": "V–V", "distance_Å": 8.05, "neighbours": 8, "J_meV": 0.33}, {"pair": "V–V", "distance_Å": 8.46, "neighbours": 8, "J_meV": 0.25}]}, "structure": {"cell": {"a": 3.783, "c": 3.55}, "sites": [["V", "1a", 0, 0, 0], ["Ni", "1c", 0.5, 0.5, 0], ["Rh", "2e", 0, 0.5, 0.5]], "relaxed_in": "r²SCAN", "starting_structure": "a calculated one from the Alexandria database"}, "ground_state": {"method": "r²SCAN", "program": "dft", "energy_above_hull_meV_per_atom": 6, "magnetic_order": "ferrimagnetic"}, "notes_on_the_results": {"notes": ["In this calculation it is a metal. The moments on Ni (0.60 μB) and Rh (0.29 μB) count as induced, and not as spins. Induced moments are by Hirshfeld's partitioning. The spins of V are given the atoms' own moments, by Hirshfeld's partitioning, since the DFT code's figure for the moment that turns with each is much smaller, or of the other sign. The magnons depend on that choice, and are rough.", "All of one atom's couplings add up to: V +38.4 meV. The model fades them out between 12 and 24 Å, and each sum is of the faded ones, though the chief couplings are given whole. Couplings that aren't listed change these sums markedly.", "In the model this order is stable against every small turn, so no spiral, canting or other order lies lower.", "Moments this small change their size as they turn, which the model leaves out, so the temperatures may be wrong by a factor of two or more.", "The magnons are from linear spin-wave theory without anisotropy, and the stiffness D of ħω = Dq² is 1400 meV Å². That is an exchange stiffness A of 7.6 pJ/m. The stiffness is for the crystal's own net moment, which is 1.40 times the sum of the model's spins. But the long waves depend too much on distant couplings for that to be given as a value. The higher magnons would be broadened by the electrons' spin flips. The model holds these small moments at a fixed size, so its magnons may be far off.", "The response is on a k-mesh of 2,000 points, with a smearing of 0.1 eV.", "A metal's distant couplings converge slowly. In our test on 142 metals of up to 16 atoms, by the force theorem, a k-mesh 1.5 times as fine, with the couplings faded out by 36 Å, changed the mean-field temperature by a median 1%. It changed those stiffnesses and magnon speeds that we would give as values by a median 3%, and one in ten by over 14%, and it reversed the order's stability against small turns in 9 of the metals."]}, "run_times": {"this_property": ["r²SCAN single point (4 atoms, 288 k-points, spin-polarised, light settings): 5 s on 4 vCPUs (Intel Xeon).", "r²SCAN single point with exchange couplings (4 atoms, 2,000 k-points, spin-polarised): 6.5 min on 4 vCPUs (Intel Xeon).", "UppASD, classical Heisenberg Monte Carlo temperature scan with the model's ground state and spin waves (1 spin and 574 couplings per cell, supercells of some thousands of spins): 8.0 min on 2 vCPUs (AMD EPYC).", "Together these used 42 vCPU-minutes."]}}